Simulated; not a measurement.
{"formula": "GdPaO4", "space_group": "R-3m", "property": "orbital make-up of the electronic states", "method": {"name": "r²SCAN, with Löwdin's projections of the states", "program": "our DFT code", "known_error": "In our tests on 61 crystals, our DFT code and VASP agreed within 0.05 eV on a centre and 1 point on a share nine times in ten, but another choice of orbitals often changes a share by 10 to 60% of itself, and typically moves a centre by 0.1 eV, or by 0.3 for an early metal's d and 0.7 for a metal's p."}, "notes": ["Our DFT code projects the states on free atoms' orbitals, made orthogonal by Löwdin's method, and our own script averages over energy, so counts and shares are approximate.", "A shell's centre is the mean energy of the middle 80% of its filled states, over all its element's atoms, and its marks are the means around their 10% and 90% points. Its count includes its share of the bonds, so a formally empty shell has one too.", "What a shell has below the lowest energy that is counted, as in the 2s bands of N, O and F, is left out, so its count can be short.", "r²SCAN puts Gd's filled 4f states about 3 eV too high, and its empty ones too low.", "Energies are from the valence-band top, and states are counted down to −12 eV. A shell may have gaps between its marks, so its centre is a mean and needn't be a level. Weight in a distant band can pull a mark far out, and the centre too.", "In reality the 5f states of Pa are much changed by spin–orbit coupling and by correlation, which are left out, so their figures are only a rough guide.", "The shares of the highest filled and the lowest empty state are means over any states that are degenerate with them. Those within 0.3 eV can differ, since a flatter band nearby can outweigh that state.", "The rest of the states lies in shells that aren't named, such as most elements' outer s, or in no orbital, as between the atoms. Most metals' empty p shells aren't projected on, so their neighbours' counts and shares take in part of that weight.", "The d shells of Gd and Pa are wide enough to take in part of the neighbours' states, so their weight in the filled states can be too high.", "These states are calculated without spin–orbit coupling, which would split Gd 4f.", "The remaining notes are on the crystal's structure and ground state.", "Few compounds of Pa have been made, so a missing competing phase is likelier than usual.", "The gap in r²SCAN is typically 20 to 30% too narrow, by our tests.", "With spin–orbit coupling a gap in r²SCAN is usually too narrow, so it needn't be nearer the real one than the gap without.", "r²SCAN can choose the wrong magnetic order, or give one to a crystal that really has none."], "values": {"filled_shells": {"Gd 5d": {"electrons_per_atom": 1.1, "centre_eV": -2.4, "lower_mark_eV": -3.6, "upper_mark_eV": -0.9}, "Gd 4f": {"electrons_per_atom": 7.1, "centre_eV": -2.05, "lower_mark_eV": -2.4, "upper_mark_eV": -1.4}, "Pa 6d": {"electrons_per_atom": 1.5, "centre_eV": -3.22, "lower_mark_eV": -4.2, "upper_mark_eV": -1.4}, "Pa 5f": {"electrons_per_atom": 1.5, "centre_eV": -1.54, "lower_mark_eV": -3.1, "upper_mark_eV": -0.4}, "O 2p": {"electrons_per_atom": 4.7, "centre_eV": -1.87, "lower_mark_eV": -3.6, "upper_mark_eV": -0.4}}, "shares_within_0.3_eV_of_the_valence_band_top_percent": {"O 2p": 79, "Pa 5f": 8, "Gd 4f": 7, "Gd 5d": 1, "Pa 6d": 1, "the rest": 5}, "shares_within_0.3_eV_of_the_conduction_band_bottom_percent": {"Pa 5f": 93, "O 2p": 3, "Gd 5d": 2, "Pa 6d": 1, "Gd 4f": 1, "the rest": 1}, "shares_of_the_highest_filled_state_percent": {"O 2p": 79, "Gd 4f": 14, "Pa 5f": 3, "Pa 6d": 1, "the rest": 3}, "shares_of_the_lowest_empty_state_percent": {"Pa 5f": 88, "Gd 5d": 7, "O 2p": 5, "the rest": 1}}, "structure": {"cell": {"a": 3.873, "c": 18.394}, "sites": [["Gd", "3a", 0, 0, 0], ["Pa", "3b", 0, 0, 0.5], ["O", "6c", 0, 0, 0.1315], ["O", "6c", 0, 0, 0.3819]], "relaxed_in": "r²SCAN", "starting_structure": "a calculated one from the Alexandria database"}, "ground_state": {"method": "r²SCAN", "program": "our DFT code", "energy_above_hull_meV_per_atom": 0, "magnetic_order": "antiferromagnetic"}, "run_times": {"this_property": ["Our DFT code, r²SCAN single point with density of states (24 atoms, 4×4×4 k-mesh, 567-point k-mesh for the density of states, spin-polarised): 52 s on 16 vCPUs (AMD EPYC)."]}}